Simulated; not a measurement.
{"formula": "Ba2GaSnAs", "space_group": "P2_1/m", "property": "dielectric response", "method": {"name": "r²SCAN perturbation theory for the field, and r²SCAN+rVV10 finite displacements for the vibrations, at 0 K", "program": "dft", "known_error": "In our tests against measurements, in r²SCAN, electronic permittivities were typically 5% off (81 crystals)."}, "notes": ["HSE06, or a U, can also open a gap in a crystal that is really a metal, and an insulator's response then doesn't apply to it.", "The remaining notes are on the crystal's structure and ground state.", "The ground state's two gaps alone don't show whether spin–orbit coupling has inverted the bands."], "caution": "The crystal's structure or ground state is in some doubt; see the notes after the results.", "structure": {"cell": {"a": 7.931, "b": 4.608, "c": 10.139, "beta": 107.24}, "sites": [["Ba", "2e", 0.1972, 0.25, 0.4019], ["Ba", "2e", 0.238, 0.25, 0.9672], ["Ga", "2e", 0.516, 0.25, 0.7381], ["Sn", "2e", 0.6724, 0.25, 0.3004], ["As", "2e", 0.8292, 0.25, 0.8263]], "relaxed_in": "r²SCAN+rVV10", "starting_structure": "a calculated one from the Alexandria database"}, "values": {"static_permittivity": null, "electronic_permittivity": null, "ionic_permittivity": null, "refractive_index": null, "principal_refractive_indices": null, "birefringence": null, "reflectance_below_the_gap": null, "electronic_polarisability_Å3_per_formula_unit": null, "static_permittivity_tensor": null, "electronic_permittivity_tensor": null, "born_charges_e": null, "infrared_active_frequencies_cm-1": null, "permittivity_that_each_adds": null, "other_optical_frequencies_cm-1": null, "highest_polar_longitudinal_frequency_cm-1": null}, "ground_state": {"method": "r²SCAN+rVV10", "program": "dft", "energy_above_hull_meV_per_atom": 38, "magnetic_order": "none"}, "notes_on_the_results": {"notes": ["No permittivity is given. In r²SCAN+rVV10 the crystal has no gap, so it screens a steady field completely.", "The crystal has no gap in r²SCAN+rVV10, and a separate run found one of 0.22 eV in HSE06. Band gap in HSE06, with spin–orbit coupling: 0.20 eV, against 0.22 eV without it. With it the least direct gap is 0.54 eV.", "The remaining notes are on the crystal's structure and ground state.", "The ground state's bands, in r²SCAN+rVV10, touch or overlap only slightly, and that functional can close a real gap."]}}